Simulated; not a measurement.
{"formula": "CuTcO4Br", "space_group": "C2/m", "property": "Bader charges", "method": {"name": "r²SCAN+U (U = 3 eV on Cu), with Bader's analysis of the density", "program": "our DFT code", "known_error": "In our tests on over 100 crystals, our DFT code's and VASP's mean charges of an element differed by 0.01 e in the median, and by about 0.3 e at most, in perchlorates, where our DFT code's match a calculation with all the electrons."}, "notes": ["Sites are numbered by element in the order of the structure's list, and are given only where an element's atoms differ by 0.05 e or more.", "A Bader charge is not an oxidation state: in a salt it's usually smaller, and in an alloy it also counts how the atoms share the space.", "Our own script averages the atoms' charges, and gives any maximum of the density on a bond between two like atoms of a non-metal or metalloid to those atoms.", "The remaining notes are on the crystal's structure and ground state.", "r²SCAN+U puts Cu's and Ag's filled d levels too high, so such a compound's gap is typically 0.8 to 1.5 eV too narrow, and can close."], "caution": "The crystal's structure or ground state is in some doubt; see the notes after the results.", "values": {"mean_charges_e": {"Cu": 0.99, "Tc": 2.6, "O": -0.84, "Br": -0.24}, "charges_of_unlike_sites_e": {"O1": -0.87, "O2": -0.72, "O3": -0.88}, "mean_basin_volumes_Å3": {"Cu": 12.1, "Tc": 11.1, "O": 16.4, "Br": 32.1}}, "structure": {"cell": {"a": 12.393, "b": 6.676, "c": 6.127, "beta": 107.67}, "sites": [["Cu", "4i", 0.1547, 0, 0.1369], ["Tc", "4i", 0.3559, 0, 0.7344], ["O", "4i", 0.2679, 0, 0.457], ["O", "4i", 0.4912, 0, 0.7331], ["O", "8j", 0.1686, 0.287, 0.1249], ["Br", "4i", 0.045, 0, 0.7304]], "relaxed_in": "r²SCAN+U (U = 3 eV on Cu)", "starting_structure": "a calculated one from the Alexandria database"}, "ground_state": {"method": "r²SCAN+U", "program": "our DFT code", "energy_above_hull_meV_per_atom": 75, "magnetic_order": "none"}, "notes_on_the_results": {"notes": ["The remaining notes are on the crystal's structure and ground state.", "Started from a learned potential's guess instead, DFT relaxes the crystal into another form, with space group P-1 and 17.67 Å³ per atom, which is 37 meV per atom lower, and which the energy above the hull doesn't count."]}, "run_times": {"this_property": ["Our DFT code, r²SCAN+U single point with Bader charges (14 atoms, 162 k-points): 77 s on 4 vCPUs (Intel Xeon)."]}}